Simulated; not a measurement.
{"material": "Fm-3m Rh(111) on P6/mmm YSi₂(11-20)", "family": "joints between two conductors", "design": {"substrate": "YSi2 P6/mmm", "film": "Rh", "fit": 1}, "method": "One abrupt interface between two stoichiometric slabs in vacuum, at 0 K, with the film strained to the substrate. Indices are on the axes of each space group's standard setting. Each crystal was relaxed beforehand in r²SCAN+rVV10 in VASP. The learned potential PET-MAD ranked its faces and endings, and with D3 chose the arrangement, and but for magnetic metals and some other magnets set the film's thinning and inner displacements and each slab's far face, which DFT holds as they are. r²SCAN+rVV10 in our DFT code (PAW, 480 eV, dipole correction) relaxed up to 6 Å on each side of the interface, and the same atoms of each slab alone, for up to three pairs of endings. The values are those of the pair with the highest work of separation less the cost of its two cuts, which is the potential's less what the bare slabs gain in DFT.", "check_against_measurements": {"summary": "The works were compared with published values for 30 pairs. The 6 pairs of solid elements, whose values rest on estimated surface energies, were 0.27 J/m² off (root mean square), but the 24 of a metal on a carbide, nitride or boride, mostly measured as liquid drops and then raised by 28% (the median by which the solid metals' calculated surface energies exceed their liquids' measured surface tensions), were 1.3 J/m² too high on average, and their differences hardly beat predicting none (1.15 against 1.26 J/m²). The work functions of 41 faces, nearly all of elements, were 0.31 eV off, and 0.11 eV too low on average. Works between other compounds, and the distance, are unchecked. About a fifth of the library was added after this comparison: most of its magnets, ordered alloys and semimetals, every crystal of over 24 atoms, and those with Pr, Nd or a noble gas.", "properties": {"work of separation": {"bar": "missed, with an error in a change of 1.18 J/m², against a bar of 0.45 and 1.44 for predicting no change", "least_change_taken_as_resolved": "1.45 J/m²"}, "contact potential": {"bar": "missed, with an error in a change of 0.41 eV, against a bar of 0.30 and 0.82 for predicting no change", "least_change_taken_as_resolved": "0.45 eV"}}}, "warnings": ["Nothing tests how far the two crystals would react in time, or whether this interface could be grown. Other faces, endings or oxygen contents can give very different values."], "caution": "Some of these results are doubtful; see the notes after them.", "substrate": {"formula": "YSi2", "space_group": "P6/mmm", "lattice_lengths_A": [4.067, 4.067, 3.975], "face": "(11-20)", "cells_in_the_ending": 1, "outer_planes_before_relaxing": "YSi₂, YSi₂ at 2.0 Å", "on_the_relaxed_bare_face": "each element's outermost atom lies at a depth of 0.0 Å for Si and 0.3 Å for Y", "bare_work_function_eV": 3.81}, "film": {"formula": "Rh", "space_group": "Fm-3m", "lattice_lengths_A": [3.795, 3.795, 3.795], "face": "(111)", "cells_in_the_ending": 1, "outer_planes_before_relaxing": "Rh, Rh at 2.2 Å", "note": "The lattice lengths are the unstrained crystal's, and the bare levels the strained film's.", "bare_work_function_eV": 5.22}, "fit": "9 cells of Rh(111) on 2 of YSi₂(11-20), with [1-10] along [0001], in 56.0 Å² and 90 atoms; the film is strained by +1.0% and −1.2% in the plane and +0.2% along its normal", "values": {"work_of_separation_J_per_m2": 4.06, "shortest_distance_across_A": 2.3, "contact_potential_eV": 1.42}, "standard_errors": {}, "definitions": {"work_of_separation_J_per_m2": "The energy to part the interface into two relaxed slabs, with the film still strained.", "shortest_distance_across_A": "The shortest distance between an atom of the substrate and one of the film.", "contact_potential_eV": "The film's work function less the substrate's, on the bare faces that join."}, "search": ["the learned potential PET-MAD, with D3's dispersion, relaxed 32 placings, and has a work of separation of 4.32 J/m² for this one", "YSi₂ ends, before relaxing and in one cell of its face, in YSi₂, YSi₂ at 2.0 Å"], "other_endings": [], "bonding": "shortest distance across 2.30 Å (Rh–Si, the film's atom first); contacts within 1.17 times their covalent radii and 0.7 Å of both atoms' shortest: Rh–Si 25.0 per nm² at 2.30–2.64 Å, Rh–Y 8.9 per nm² at 2.72–2.92 Å", "structure": {"cell_A": [[-7.951, 0.0, 0.0], [-3.975, -7.044, 0.0], [0.0, 0.0, 38.4]], "symbols": "Y Si Si Y Si Si Y Si Si Y Si Si Y Si Si Y Si Si Y Si Si Y Si Si Y Si Si Y Si Si Y Si Si Y Si Si Rh Rh Rh Rh Rh Rh Rh Rh Rh Rh Rh Rh Rh Rh Rh Rh Rh Rh Rh Rh Rh Rh Rh Rh Rh Rh Rh Rh Rh Rh Rh Rh Rh Rh Rh Rh Rh Rh Rh Rh Rh Rh Rh Rh Rh Rh Rh Rh Rh Rh Rh Rh Rh Rh", "substrate_atoms": 36, "positions_from_the_learned_potential_A": [[-7.96, -3.51, 7.92], [-5.96, -5.81, 7.65], [-5.97, -1.22, 7.65], [-7.95, -7.04, 9.71], [-5.97, -2.31, 9.74], [-5.97, -4.72, 9.73], [-7.95, -3.52, 11.76], [-5.96, -5.88, 11.75], [-5.96, -1.16, 11.75], [-7.95, -7.03, 13.77], [-5.94, -2.36, 13.75], [-5.94, -4.68, 13.75], [-7.95, -3.52, 15.71], [-5.93, -5.83, 15.78], [-5.93, -1.2, 15.77], [-7.96, -6.94, 17.56], [-5.92, -2.31, 17.91], [-5.92, -4.72, 17.91], [-3.98, -3.51, 7.92], [-9.94, -5.81, 7.65], [-1.99, -1.22, 7.65], [-3.98, -7.04, 9.71], [-1.99, -2.31, 9.74], [-9.94, -4.72, 9.73], [-3.98, -3.52, 11.76], [-9.94, -5.88, 11.75], [-1.98, -1.16, 11.75], [-0.0, -0.0, 13.77], [-2.01, -2.35, 13.76], [-9.95, -4.69, 13.77], [-3.97, -3.51, 15.81], [-9.97, -5.79, 15.84], [-2.02, -1.24, 15.83], [-7.95, -0.1, 17.55], [-2.05, -2.24, 18.08], [-10.02, -4.81, 18.12], [-8.89, -4.25, 30.75], [-10.22, -5.04, 28.61], [-8.89, -5.82, 26.45], [-8.88, -4.28, 24.26], [-10.21, -5.09, 22.16], [-8.88, -5.84, 19.94], [-3.59, -4.25, 30.75], [-4.92, -5.04, 28.61], [-3.59, -5.82, 26.45], [-3.6, -4.28, 24.26], [-4.93, -5.06, 22.06], [-3.58, -5.79, 19.88], [-6.24, -4.25, 30.75], [-7.57, -5.04, 28.61], [-6.24, -5.82, 26.45], [-6.25, -4.26, 24.24], [-7.55, -5.04, 22.04], [-6.25, -5.91, 19.83], [-7.57, -1.9, 30.75], [-8.9, -2.69, 28.61], [-7.57, -3.48, 26.45], [-7.56, -1.92, 24.25], [-8.86, -2.74, 22.1], [-7.9, -3.51, 18.59], [-2.27, -1.9, 30.75], [-3.6, -2.69, 28.61], [-2.27, -3.48, 26.45], [-2.26, -1.93, 24.27], [-3.63, -2.73, 22.14], [-2.31, -3.5, 20.04], [-4.92, -1.9, 30.75], [-6.25, -2.69, 28.61], [-4.92, -3.48, 26.45], [-4.93, -1.92, 24.27], [-6.26, -2.72, 22.0], [-4.99, -3.5, 19.75], [-10.22, -6.59, 30.75], [-7.57, -0.34, 28.61], [-6.24, -1.13, 26.45], [-10.22, -6.64, 24.27], [-7.56, -0.37, 22.07], [-6.23, -1.07, 19.81], [-4.92, -6.59, 30.75], [-2.27, -0.34, 28.61], [-0.94, -1.13, 26.45], [-4.93, -6.62, 24.24], [-2.27, -0.39, 22.08], [-0.94, -1.16, 19.93], [-7.57, -6.59, 30.75], [-4.92, -0.34, 28.61], [-3.59, -1.13, 26.45], [-7.56, -6.62, 24.25], [-4.91, -0.38, 22.09], [-3.58, -1.21, 19.91]], "relaxed_positions_A": [[-7.96, -3.51, 7.92], [-5.96, -5.81, 7.65], [-5.97, -1.22, 7.65], [-7.95, -7.04, 9.71], [-5.97, -2.31, 9.74], [-5.97, -4.72, 9.73], [-7.95, -3.52, 11.76], [-5.96, -5.88, 11.75], [-5.96, -1.16, 11.75], [-7.95, -7.04, 13.73], [-5.95, -2.36, 13.75], [-5.96, -4.68, 13.75], [-7.95, -3.52, 15.7], [-5.93, -5.83, 15.77], [-5.92, -1.21, 15.76], [-7.94, -6.94, 17.53], [-5.92, -2.31, 17.93], [-5.89, -4.72, 17.91], [-3.98, -3.51, 7.92], [-9.94, -5.81, 7.65], [-1.99, -1.22, 7.65], [-3.98, -7.04, 9.71], [-1.99, -2.31, 9.74], [-9.94, -4.72, 9.73], [-3.98, -3.52, 11.76], [-9.94, -5.88, 11.75], [-1.98, -1.16, 11.75], [0.01, 0.0, 13.73], [-1.99, -2.36, 13.77], [-9.94, -4.68, 13.76], [-3.97, -3.52, 15.74], [-9.97, -5.81, 15.81], [-2.0, -1.22, 15.81], [-7.95, -0.1, 17.54], [-2.04, -2.26, 18.04], [-9.99, -4.82, 18.1], [-8.9, -4.24, 30.78], [-10.23, -5.03, 28.64], [-8.9, -5.82, 26.48], [-8.89, -4.26, 24.3], [-10.24, -5.08, 22.17], [-8.9, -5.86, 19.95], [-3.6, -4.24, 30.78], [-4.93, -5.03, 28.64], [-3.6, -5.82, 26.48], [-3.6, -4.26, 24.3], [-4.95, -5.06, 22.09], [-3.62, -5.8, 19.87], [-6.25, -4.24, 30.78], [-7.58, -5.03, 28.64], [-6.25, -5.82, 26.48], [-6.25, -4.25, 24.27], [-7.59, -5.05, 22.07], [-6.29, -5.91, 19.84], [-7.58, -1.89, 30.78], [-8.9, -2.68, 28.64], [-7.58, -3.47, 26.48], [-7.57, -1.91, 24.27], [-8.9, -2.75, 22.12], [-7.9, -3.52, 18.62], [-2.28, -1.89, 30.78], [-3.6, -2.68, 28.64], [-2.28, -3.47, 26.48], [-2.26, -1.92, 24.29], [-3.64, -2.74, 22.15], [-2.34, -3.5, 20.01], [-4.93, -1.89, 30.78], [-6.25, -2.68, 28.64], [-4.93, -3.47, 26.48], [-4.93, -1.91, 24.29], [-6.29, -2.74, 22.04], [-5.02, -3.51, 19.81], [-10.23, -6.58, 30.78], [-7.58, -0.33, 28.64], [-6.25, -1.12, 26.48], [-10.21, -6.62, 24.3], [-7.58, -0.38, 22.09], [-6.28, -1.09, 19.84], [-4.93, -6.58, 30.78], [-2.28, -0.33, 28.64], [-0.95, -1.12, 26.48], [-4.92, -6.61, 24.27], [-2.29, -0.39, 22.1], [-0.98, -1.18, 19.94], [-7.58, -6.58, 30.78], [-4.93, -0.33, 28.64], [-3.6, -1.12, 26.48], [-7.56, -6.6, 24.27], [-4.94, -0.39, 22.09], [-3.61, -1.22, 19.88]], "largest_force_eV_per_A": 0.031}, "notes_on_the_results": {"warnings": ["The joined cell has rearranged, moving an atom of Rh in Rh by 1.3 Å, and another search could end elsewhere."]}, "run_times": ["structure search with the learned potential PET-MAD and D3 (90 atoms): 161 s on 16 vCPUs (Intel Xeon).", "r²SCAN+rVV10 relaxation of a slab in our DFT code, 3 runs (36 to 90 atoms): 51 to 94 s each on 16 vCPUs (AMD EPYC, Intel Xeon).", "r²SCAN+rVV10 single point of a slab in our DFT code, 3 runs (36 to 90 atoms): 51 to 332 s each on 16 vCPUs (AMD EPYC, Intel Xeon)."]}